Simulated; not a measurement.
{"film": "amorphous Sc₂O₃", "guest": "Al", "charge": "+3", "method": "Plane-wave PAW DFT in our DFT code, at Γ, in fixed periodic cells with one added atom of the guest. Many starts were proposed by a learned potential, and r²SCAN found every structure here, with a cutoff of 330 eV, coarse grids and a held total spin. Energies are single points at those structures, with a free spin and the program's search for lower electronic states, in r²SCAN, r²SCAN+rVV10 and PBEsol at 570 eV, and in HSE06 and DD-PBE0 at 510 eV. (The cutoffs are smooth, and the program's warnings quote their upper ends, 10% higher.) Another method may prefer another site, spin or path than r²SCAN's. DD-PBE0 is PBE0 with 1/ε∞ of exact exchange, here 0.23. A full shell with a wide gap was tested for a magnetic state only in r²SCAN. There is no spin–orbit coupling, and no thermal or zero-point term. A cell's highest filled and lowest empty Kohn–Sham levels are given where they lie at the guest, shifted for its images, which can put them outside the gap.", "cells": "The film is modelled by 6 periodic cells, with no surface, which were chosen from 11 for a low energy and a wide gap. First the learned potential PET-MAD-S 1.6 quenched them from the melt at a median rate of about 300 K/ps, with springs to keep hot anions from pairing. r²SCAN, in an earlier build of our DFT code, then aged each by keeping whichever of over 100 local disturbances lowered it, and r²SCAN+rVV10 relaxed it to zero stress. This record uses 1 of them. Cell 1 is left out, as its film partly crystallised during the searches.", "check_against_measurements": "This film and charge haven't been checked. In the method's main check, which it missed, singly charged ions' barriers in SiO₂ and As₂Se₃ were about a quarter too low. Six looser comparisons were from 56% too low to 31% too high, and four disputed or doubtful measurements were missed by factors of 2 to 9.", "known_errors": "Cells' barriers scatter by a median 21% of their mean. A missed chain leaves a barrier too high, and a missed site too low. Searched twice as hard from another seed, 11 barriers under 2.8 eV moved by a mean of 7% (37% at worst). Higher ones are usually too high: 11 moved by a mean of 12% (39% at worst), mostly downwards. The RPA, at r²SCAN's structures, differed from 113 full shells' barriers by a mean of 4%, and VASP's r²SCAN from 14 barriers by 1%. In cells four times as large, 9 barriers at charge +1 moved by a mean of 1.4%, and 3 other saddles weren't found again. Real films have rarer and deeper traps, and other defects, than a few small cells do.", "film_alone": {"atoms_in_a_cell": {"O": 63, "Sc": 42}, "density_g_per_cm3": 3.86, "r²SCAN_permittivity_at_Γ_as_a_median_of_three_cells": {"static": 20.17, "optical": 4.29}, "gap_at_Γ_eV": {"r²SCAN": 4.41, "r²SCAN+rVV10": 4.39, "PBEsol": 3.89, "HSE06": 5.64, "DD-PBE0": 6.2}}, "definitions": "A cell's barrier is the highest top on the lowest chain of hops found that takes the guest from its lowest site to a site at least 10 Å away, and counts from the lowest site. The search, in r²SCAN, pulled the guest from the low sites in many directions, ran elastic bands between some of them, converged the saddles that mattered, and relaxed to both sides of each. The other methods were run only at the first site and r²SCAN's one or two highest tops, so they can miss their own highest. It's that atom's own barrier, with no field and no other defect. The charge is the whole cell's, and the barrier has no correction for its images. The film's strain energy is that of its atoms as they stand, with the guest taken away, over the untouched film. Its lasting change compares the last site with the first, each emptied and relaxed. Two of the film's atoms count as bonded up to 0.33 Å over their covalent radii's sum, unless both are Si, Ge, B or P and they share two or more N, O or C neighbours. A bond is listed as broken or made only if their distance also changes by over 0.5 Å, and a metal's contacts with metals, Si or Ge aren't listed.", "this_charge's_mean_energy_over_the_stablest_at_mid-gap_eV": {"r²SCAN": 0.0, "HSE06": 0.0}, "mean_barrier_eV": {"r²SCAN": 2.98, "r²SCAN+rVV10": 2.99, "PBEsol": 2.74, "HSE06": 3.0, "DD-PBE0": 2.99}, "methods_spread_percent_of_r²SCAN's": 9, "rates": {"about": "log₁₀ of the rate a second of such a move, from each method's mean barrier, with an assumed prefactor of 10¹³ a second, no field, and the film and the charge unchanged. An error of 0.2 eV is 1.5 powers of ten at 400 °C.", "100 °C": {"r²SCAN": -27.2, "r²SCAN+rVV10": -27.4, "PBEsol": -24.0, "HSE06": -27.5, "DD-PBE0": -27.4, "r²SCAN's_slowest_and_fastest_cells": [-27.3, -27.3]}, "400 °C": {"r²SCAN": -9.3, "r²SCAN+rVV10": -9.4, "PBEsol": -7.5, "HSE06": -9.5, "DD-PBE0": -9.4, "r²SCAN's_slowest_and_fastest_cells": [-9.3, -9.3]}}, "by_cell": {"cell 2": {"search": "7 paths that a learned potential proposed, 211 pulls and 8 bands met 172 sites and 51 converged saddles, in 11,377 force calls, of which the last 5,080 gained little or nothing.", "barrier_eV": {"r²SCAN": 2.98, "r²SCAN+rVV10": 2.99, "PBEsol": 2.74, "HSE06": 3.0, "DD-PBE0": 2.99}, "r²SCAN": {"lowest_site": {"film's_bonds_changed": {"broken": {"Sc–O": 3}, "made": {"Sc–O": 2}}, "neighbours_Å": "O 1.74, O 1.76, O 1.77, O 1.83", "guest's_Bader_charge_e": 2.56, "cell's_moment_μB": 0, "film's_strain_energy_eV": 6.12, "atoms_within_3.6_Å_of_the_guest_xyz": "O -0.30 1.69 0.27; O -0.96 -0.85 1.22; O -0.39 -0.55 -1.63; O 1.60 -0.67 0.59; Sc 0.81 -0.64 2.63; Sc -2.20 0.38 -2.30; Sc 0.98 0.82 -2.95; Sc -2.40 -2.14 0.63; Sc 2.01 -2.65 0.06; O 2.62 -0.10 -2.06; Sc 1.10 3.16 0.11; Sc 3.42 0.36 -0.30; O -0.23 0.90 3.35; O 2.76 2.07 0.53; O -2.95 1.62 -0.93; O -3.29 -1.06 -0.88; Sc -2.05 0.22 2.92; Sc -0.96 -2.59 -2.28; Sc -2.05 2.94 0.34"}, "highest_top": {"distance_from_the_lowest_site_Å": 10.4, "film's_bonds_changed_since_then": {"broken": {"Sc–O": 11}, "made": {"Sc–O": 11}}, "neighbours_Å": "O 1.74, O 1.75, O 1.75, O 2.27", "guest's_Bader_charge_e": 2.56, "cell's_moment_μB": 0, "film's_strain_energy_eV": 7.38, "atoms_within_3.6_Å_of_the_guest_xyz": "O -1.08 -1.19 0.67; O 0.28 1.66 -0.47; O 1.50 -0.90 -0.01; O -1.09 -0.43 -1.94; Sc -0.15 1.31 -2.43; O -0.45 0.49 2.72; Sc 0.48 -2.57 1.11; O -2.36 1.64 0.65; Sc -1.94 -2.21 -0.96; O 0.07 -2.95 -0.98; Sc -2.10 -0.47 2.34; Sc -1.01 3.15 0.68; O 2.63 0.77 2.03; Sc 3.39 -0.05 0.36; Sc 2.13 -2.52 -1.30"}, "hops": [{"top_eV": 1.36, "neighbours_at_the_top_Å": "O 1.73, O 1.79, O 1.81, O 1.96, O 2.27, Sc 2.54", "next_site_eV": 0.8, "neighbours_there_Å": "O 1.76, O 1.83, O 1.85, O 1.88, O 2.02", "guest_moves_Å": 2.3, "film's_largest_move_Å": 1.7, "lesser_sites_passed": 5}, {"top_eV": 2.37, "neighbours_at_the_top_Å": "O 1.77, O 1.81, O 1.87, O 1.87, O 2.45", "next_site_eV": 1.72, "neighbours_there_Å": "O 1.82, O 1.83, O 1.83, O 1.90, O 1.97", "guest_moves_Å": 1.4, "film's_largest_move_Å": 1.5}, {"top_eV": 2.98, "neighbours_at_the_top_Å": "O 1.74, O 1.75, O 1.78, O 1.97, Sc 2.84", "next_site_eV": 0.65, "neighbours_there_Å": "O 1.72, O 1.76, O 1.80, O 1.83", "guest_moves_Å": 2.6, "film's_largest_move_Å": 1.7, "lesser_sites_passed": 3}, {"top_eV": 1.76, "neighbours_at_the_top_Å": "O 1.67, O 1.68, O 1.74", "next_site_eV": 0.54, "neighbours_there_Å": "O 1.75, O 1.77, O 1.78, O 1.81", "guest_moves_Å": 2.3, "film's_largest_move_Å": 1.5, "lesser_sites_passed": 2}, {"top_eV": 1.63, "neighbours_at_the_top_Å": "O 1.76, O 1.82, O 1.82, O 2.03, O 2.38", "next_site_eV": 0.47, "neighbours_there_Å": "O 1.79, O 1.81, O 1.83, O 1.94, O 2.04", "guest_moves_Å": 2.4, "film's_largest_move_Å": 1.6, "lesser_sites_passed": 2}, {"top_eV": 2.98, "neighbours_at_the_top_Å": "O 1.74, O 1.75, O 1.75, O 2.27", "next_site_eV": 1.21, "neighbours_there_Å": "O 1.75, O 1.76, O 1.77, O 1.85", "guest_moves_Å": 1.4, "film's_largest_move_Å": 1.6}], "film's_bonds_changed_at_the_end": {"broken": {"Sc–O": 7}, "made": {"Sc–O": 7}}, "lasting_change_in_the_film_eV": 0.87}}}, "doubts": ["Some of these results are doubtful; see the notes after them."], "notes_on_the_results": {"doubts": ["In cell 2 the guest leaves the film damaged, so a lower way probably exists, which may be a collective one."]}, "run_times": ["further relaxations at one charge, in r²SCAN at the searches' cutoff, in our DFT code (106 atoms): 1,240 s on 8 vCPUs (AMD EPYC).", "a stretch of the search for hops, in r²SCAN at the searches' cutoff, in our DFT code, 5 runs (106 atoms): 2,078 to 7,632 s each on 8 vCPUs (AMD EPYC, Intel Xeon).", "searches for saddles and their ends with a learned potential, and not DFT, 2 runs (106 atoms): 420 to 452 s each on one shared H100.", "saddles from proposed paths, in r²SCAN at the searches' cutoff, in our DFT code (106 atoms): 6,199 s on 8 vCPUs (AMD EPYC).", "bands that could complete a lower chain, in r²SCAN at the searches' cutoff, in our DFT code (106 atoms): 34 s on one H100.", "single points in r²SCAN, with the search for lower states, in our DFT code, 4 runs (105 to 106 atoms): 162 to 866 s each on 8 vCPUs (AMD EPYC).", "single points in r²SCAN, then r²SCAN+rVV10, then PBEsol, with the search for lower states, in our DFT code, 3 runs (106 atoms): 197 to 250 s each on 8 vCPUs (AMD EPYC, Intel Xeon).", "single points in HSE06, then DD-PBE0, with the search for lower states, in our DFT code (106 atoms): 760 s on 16 vCPUs (Intel Xeon).", "single points in HSE06, then DD-PBE0, with the search for lower states, in our DFT code, 2 runs (106 atoms): 20 to 26 s each on one H100.", "relaxations of the film with the guest taken out, in r²SCAN at the searches' cutoff, in our DFT code (105 atoms): 280 s on 4 vCPUs (AMD EPYC)."]}